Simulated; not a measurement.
{"molecule": "WOF4", "what": "The cross section and rate for the ionisation of tetrafluorooxotungsten by electrons, with its polarisability, in the gas", "formula": "F4OW", "about": "Each species is calculated as one molecule in vacuum, in its lowest form found. Molecules are chosen to fill series, and some have never been made.", "series": ["The ions of MOF4, in the gas", "The ions of W(O)X4, in the gas", "The ions of WOFₙ, in the gas"], "method": {"structure": "The lowest form found of the neutral, a singlet, from starts that the learned potential OrbMol-v2 proposed. It was relaxed in ωB97X-D3(BJ), in PySCF.", "cross_section": "The binary-encounter-Bethe (BEB) model of Kim and Rudd (Phys. Rev. A 50, 3954), a formula with no fitted constant, on the binding and kinetic energies of Hartree–Fock orbitals from PySCF 2.15.1. Those are in def2-TZVP. The level with the largest share (100%) of the orbital that ωB97X-D3(BJ)'s ion lacks is moved to ωB97M-V's vertical ionisation energy, as is any that lies above that, and the others keep Hartree–Fock's energies, which are often too deep. The rates depend strongly on those levels, so they're rougher than the peak. It's the total over all the ions that a collision gives, but leaves out excitation followed by autoionisation. Orbitals of like energies are listed together. Atoms beyond Ne have that basis uncontracted, and SBKJC core potentials, after Huo and Kim (Chem. Phys. Lett. 319, 576). Ionisation from those cores is left out.", "on_G₀W₀'s_levels": "The same sum, on ωB97X-D3(BJ)'s orbitals in that basis, with their binding energies from PySCF's G₀W₀ (density-fitted, by analytic continuation), and with no level moved. Each estimates a band of the photoelectron spectrum, without spin–orbit coupling, though beyond about 20 eV a real band often breaks up into satellites. Levels that DFT puts deeper than 40 eV only keep DFT's energies, and are marked so. A level's make-up is Löwdin's, in the free atoms' orbitals.", "dipole_and_polarisability": "ωB97M-V without its VV10 term, in PySCF, with all electrons in x2c-TZVPPall and diffuse functions. The polarisability is the electronic part alone, from the dipole in small static fields."}, "checks_against_measurements": ["On 1 measured peak cross section of a transition metal's compound, BEB on Hartree–Fock's levels is off by 0.30 Å² (2.0%), but that is too few to judge. BEB on G₀W₀'s levels is off by 9.7%.", "The rates, and the cross sections away from the peak, aren't checked.", "On 23 measured first photoelectron bands of transition metals' compounds (mostly closed shells), G₀W₀ is off by a mean of 0.25 eV (2.6%) and at most 0.7 eV, which passes the limit of 5% that was set beforehand. Their deeper levels aren't checked.", "On 16 measured polarisabilities (of hydrides, halides, three metallocenes and OsO4), ωB97M-V is off by a mean of 0.31 Å³ (3.6%), which passes the limit of 6% that was set beforehand, as do its trends. It had no case like this one, so this counts as unchecked."], "vertical_ionisation_energy_eV": {"ωB97M-V": 14.09, "PBE0-D3(BJ)": 13.87, "r²SCAN-D4": 13.57, "B2GP-PLYP-D3(BJ)": 14.4, "CCSD(T)": 14.36}, "Hartree–Fock_orbitals_[binding_eV,kinetic_eV,electrons]": [[16.2, 65.7, 4, "moved to the ionisation energy"], [17.5, 71.2, 2], [17.8, 91.2, 2], [18.5, 86.4, 6], [19.0, 83.0, 4], [19.7, 75.9, 2], [20.5, 71.3, 4], [21.1, 73.7, 4], [21.7, 77.8, 2], [36.4, 82.7, 2], [43.3, 108.3, 4], [44.3, 104.1, 4], [60.9, 50.4, 6], [101.1, 37.0, 2], [562.6, 794.6, 2], [716.7, 1013.4, 8]], "BEB_cross_section_Å²": {"15 eV": 0.0662, "20 eV": 0.644, "30 eV": 3.09, "50 eV": 5.95, "70 eV": 7.28, "100 eV": 8.01, "200 eV": 7.57, "500 eV": 5.11, "1000 eV": 3.28}, "its_peak": {"eV": 122, "Å²": 8.11}, "BEB_rate_coefficient_for_Maxwellian_electrons_m³_per_s": {"kT = 2 eV": {"value": 1.4e-17, "with_the_methods'_highest_and_lowest_ionisation_energies": [1.3e-17, 1.9e-17]}, "kT = 3 eV": {"value": 2.5e-16, "with_the_methods'_highest_and_lowest_ionisation_energies": [2.3e-16, 2.9e-16]}, "kT = 5 eV": {"value": 3.2e-15, "with_the_methods'_highest_and_lowest_ionisation_energies": [3.1e-15, 3.5e-15]}, "kT = 10 eV": {"value": 2.9e-14, "with_the_methods'_highest_and_lowest_ionisation_energies": [2.9e-14, 3e-14]}}, "on_G₀W₀'s_levels": {"G₀W₀_levels_[binding_eV,kinetic_eV,electrons,make-up]": [[14.4, 72.9, 4, "59% O 2p, 35% F 2p"], [15.1, 93.8, 2, "100% F 2p"], [15.2, 74.6, 2, "58% O 2p, 29% F 2p"], [15.9, 87.8, 6, "98% F 2p"], [16.4, 84.1, 4, "94% F 2p"], [17.1, 74.7, 2, "76% F 2p"], [17.9, 67.5, 4, "57% F 2p, 28% W 5d"], [18.2, 67.2, 2, "75% F 2p, 25% W 5d"], [18.4, 77.1, 2, "76% F 2p"], [18.8, 78.8, 2, "75% F 2p"], [30.0, 84.0, 2, "80% O 2s"], [37.2, 108.7, 6, "92% F 2s"], [37.8, 103.4, 2, "85% F 2s"], [54.3, 50.0, 6, "95% W 5p", "DFT's"], [89.9, 37.3, 2, "97% W 5s", "DFT's"], [525.6, 793.9, 2, "100% O 1s", "DFT's"], [674.9, 1012.9, 8, "100% F 1s", "DFT's"]], "BEB_cross_section_Å²": {"15 eV": 0.0384, "20 eV": 1.33, "30 eV": 4.34, "50 eV": 7.62, "70 eV": 9.05, "100 eV": 9.75, "200 eV": 9.01, "500 eV": 5.98, "1000 eV": 3.81}, "its_peak": {"eV": 114, "Å²": 9.81}, "BEB_rate_coefficient_for_Maxwellian_electrons_m³_per_s": {"kT = 2 eV": 2.4e-17, "kT = 3 eV": 4.2e-16, "kT = 5 eV": 5e-15, "kT = 10 eV": 4.1e-14}, "agreement": "Its first level, at 14.40 eV, is 2% above ωB97M-V's vertical ionisation energy without its spin–orbit shift. Its peak is 21% above that on Hartree–Fock's levels, and its rate at kT = 3 eV is 67% above theirs."}, "in_ωB97M-V": {"dipole_moment_D": 0.37, "mean_polarisability_Å³": 6.35}, "atoms_in_ωB97X-D3(BJ)_Å": "W 0.000 0.000 0.000; O -1.034 -1.287 0.221; F -0.782 1.412 0.906; F 1.384 -0.664 -1.034; F -0.589 0.830 -1.547; F 1.188 -0.088 1.417", "run_times": ["ωB97X-D3(BJ) relaxations of a neutral species, with its vibrations, and its single points in four functionals and with spin–orbit coupling, and its ions at that structure, its Hartree–Fock orbitals and its dipole in small fields, in PySCF (6 atoms): 681 s on 8 vCPUs (AMD EPYC).", "ωB97X-D3(BJ) single points of a neutral and its cation, with the neutral's Hartree–Fock orbitals and G0W0 levels, in PySCF (6 atoms): 29 s on 4 vCPUs (AMD EPYC)."]}